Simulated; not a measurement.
{"material": "amorphous Sc₀.₅Si₀.₅O₁.₅N₀.₁₇ on 4H-SiC", "family": "amorphous insulators on GaN and silicon carbide", "design": {"channel": "4H-SiC", "host": "Sc", "guest": "Si", "share": 0.5, "nitrogen": 0.1}, "what": "band alignment of amorphous Sc₀.₅Si₀.₅O₁.₅N₀.₁₇ on 4H-SiC(0001)", "method": "The line-up is the mean of 10 stacks in r²SCAN, and the insulator's edges are the median of 6 vibrating cells in dielectric-dependent PBE0. All were quenched with the learned potential PET-MAD. The channel's edges are HSE06's, with spin–orbit coupling. The code is our DFT code, but for the channel's lattice and spin–orbit shift and the permittivity, which are VASP's. The interfaces are abrupt, with no interlayer. A stack has a gap if r²SCAN gives it over 0.3 eV at its one k-point. The others are averaged in, and the barriers are unsound if they are the majority. The optical permittivity is from r²SCAN in VASP.", "check_against_measurements": {"summary": "Barriers for holes were compared with 18 photoemission values from three groups, mostly of simple oxides on GaN. A change of insulator within one group's values was 0.63 eV off, against 1.03 eV for predicting no change, but among the metal oxides alone it was hardly better than predicting no change. Barriers for electrons failed the same check (1.6 eV off, no better than no change), and oxynitrides, the interface's own dipole and the other properties are unchecked.", "properties": {"barrier for holes": {"bar": "missed, with an error in a change of 0.63 eV, where 0.5 was allowed and predicting no change gives 1.03", "least_change_taken_as_resolved": "0.65 eV"}}, "failed": {"barrier for electrons": "an error in a change of 1.63 eV, against a bar of 0.50 and 1.60 for predicting no change"}}, "known_limit": "Against 12 measured cases on GaN and SiC, ten of this method's conduction edges were within about 0.8 eV, as often high as low. MgO's was about 3 eV too low, and that of an oxide of Al and Ti 1.5 eV too high. So a change in the barrier for electrons between insulators was no better than predicting none.", "caveats": ["By our own rule, a cell is partly crystallised if its cations' strongest Bragg peak is over half a perfect crystal's. Glassy ones have 0.15 to 0.4 of it, and some lie between.", "The hybrid's gaps of these glasses can miss those of real films by about 2 eV either way. Silica's is 9.9 eV against a measured 8.9 (Afanas'ev and Stesmans, 2000), and MgO's barriers on GaN are 2.3 eV for holes and 0.1 for electrons, against a measured 1.2 and 2.8 (Supardan and colleagues, 2019)."], "against_photoemission": "This very pair wasn't compared. In the check's SiO₂ on 4H-SiC, the insulator's conduction edge over the channel's valence edge is 0.13 eV above one group's measured value, and the barrier for holes is 0.88 eV above one group's measured value. Nitrogen moves the valence edge, and this design may miss by another amount.", "percent_of_stacks_with_a_gap": 90.0, "channel_gap_ev": 3.137, "values": {"electron_barrier_ev": 1.495, "hole_barrier_ev": 1.95, "insulator_gap_ev": 6.582, "density_g_cm3": 2.927, "optical_permittivity": 3.142}, "standard_errors_of_sampling": {"electron_barrier_ev": 0.138, "hole_barrier_ev": 0.157, "insulator_gap_ev": 0.128, "density_g_cm3": 0.014, "optical_permittivity": 0.021}, "partly_crystallised_but_counted_with_the_rest": {"stacks": "0 of 10", "cells_of_the_glass": "0 of 6"}, "definitions": "The barrier for holes is the channel's valence edge less the insulator's, and that for electrons is the insulator's conduction edge less the channel's. By our own rule, the glass's valence edge passes over one filled level for every 20 anions, which in oxides usually puts it 0.2 to 0.7 eV under the highest, and with nitrogen can put it further. Its conduction edge passes over up to as many empty levels that are spread over fewer than ten atoms.", "run_times": ["r²SCAN and HSE06 on the channel's crystal in our DFT code (8 atoms): 8 s on 16 vCPUs (Intel Xeon).", "melt, quench and vibrations of the glass with PET-MAD, 6 runs (112 atoms): 2,454 to 2,756 s each on 4 vCPUs (AMD EPYC).", "r²SCAN relaxation of the glass in our DFT code, 6 runs (112 atoms): 258 to 457 s each on 16 vCPUs (Intel Xeon).", "levels of the glass in our DFT code, once with HSE06 and twice with dielectric-dependent PBE0, 6 runs (112 atoms): 338 to 766 s each on 16 vCPUs (Intel Xeon).", "melt and quench of the insulator on the channel with PET-MAD, 10 runs (286 atoms): 580 to 1,514 s each on 16 vCPUs (AMD EPYC, Intel Xeon).", "r²SCAN relaxation of the stack in our DFT code, 10 runs (382 atoms): 245 to 644 s each on 16 vCPUs (Intel Xeon)."]}